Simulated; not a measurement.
{"formula": "TiCuSi", "space_group": "P-62m", "property": "a calculation that gave no result", "of": {"calculation": "magnetocrystalline anisotropy", "settings": {"functional": "r2SCAN", "self-consistent": false}}, "method": {"name": "magnetocrystalline anisotropy, for the crystal as relaxed in r²SCAN", "program": "dft"}, "notes": ["The remaining notes are on the crystal's structure and ground state.", "r²SCAN can give a metal moments that are too large, or that the real one lacks, and can choose the wrong order."], "caution": "The crystal's structure or ground state is in some doubt; see the notes after the results.", "structure": {"cell": {"a": 6.128, "c": 3.784}, "sites": [["Ti", "3f", 0.4253, 0, 0], ["Cu", "3g", 0.7568, 0, 0.5], ["Si", "1a", 0, 0, 0], ["Si", "2d", "1/3", "2/3", 0.5]], "relaxed_in": "r²SCAN", "starting_structure": "a calculated one from the Alexandria database"}, "ground_state": {"method": "r²SCAN", "program": "dft", "energy_above_hull_meV_per_atom": 25, "magnetic_order": "antiferromagnetic"}, "notes_on_the_results": {"notes": ["The anisotropy is not settled, since the spins' response to spin–orbit coupling could not be solved.", "The remaining notes are on the crystal's structure and ground state.", "The crystal lies 25 meV per atom above another structure of this formula, one from the Materials Project in space group Pnma."]}, "run_times": {"this_calculation": ["r²SCAN single point with force-theorem magnetic anisotropy, stopped by an error (18 atoms, 180 k-points, spin-polarised): 86 s on 16 vCPUs (Intel Xeon)."]}}